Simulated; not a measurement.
{"formula": "SrGa2O4", "space_group": "P2_1/c", "property": "refractive index and optical absorption", "method": {"name": "r²SCAN by independent particles, moved to HSE06's gap, without excitons, local fields, phonons or spin–orbit coupling", "program": "dft", "known_error": "In our tests on 54 crystals with direct gaps over 1.2 eV, it missed the refractive index measured below the gap by 3% on average, while Abbe numbers were about a quarter too high, and absorption near the edge was often only half the measured."}, "notes": ["The remaining notes are on the crystal's structure and ground state.", "The gap in r²SCAN is typically 20 to 30% too narrow, by our tests."], "values": {"refractive_index_at_long_wavelengths": 1.74, "electronic_permittivity": 3.02, "refractive_index_at_589_nm": 1.76, "refractive_index_at_589_nm_by_polarisation": {"at 13° from a": 1.74, "along b": 1.77, "at 17° from c": 1.78}, "birefringence_at_long_wavelengths": 0.031, "birefringence_at_589_nm": 0.032, "abbe_number": 43, "onset_of_direct_absorption_at_1_per_μm_eV": 4.97, "onset_above_band_gap_eV": 0.03, "onset_of_direct_absorption_at_10_per_μm_eV": 5.53, "direct_absorption_at_589_nm_per_μm": 0, "efficiency_of_an_ideal_solar_cell_0.5_μm_thick_by_direct_absorption_percent": 0.0}, "structure": {"cell": {"a": 8.387, "b": 8.99, "c": 10.687, "beta": 93.98}, "sites": [["Sr", "4e", 0.0041, 0.2119, 0.3692], ["Sr", "4e", 0.4639, 0.7374, 0.151], ["Ga", "4e", 0.1777, 0.0559, 0.1402], ["Ga", "4e", 0.2201, 0.5645, 0.3697], ["Ga", "4e", 0.2945, 0.1078, 0.6206], ["Ga", "4e", 0.3043, 0.5948, 0.8901], ["O", "4e", 0.0212, 0.0114, 0.8203], ["O", "4e", 0.1524, 0.2439, 0.076], ["O", "4e", 0.2173, 0.5647, 0.0419], ["O", "4e", 0.2261, 0.7495, 0.2926], ["O", "4e", 0.2594, 0.5859, 0.5395], ["O", "4e", 0.2829, 0.0792, 0.2983], ["O", "4e", 0.3516, 0.0585, 0.7859], ["O", "4e", 0.4903, 0.161, 0.5669]], "relaxed_in": "r²SCAN", "starting_structure": "a calculated one from the Materials Project"}, "ground_state": {"method": "r²SCAN", "program": "dft", "energy_above_hull_meV_per_atom": 0, "magnetic_order": "none"}, "notes_on_the_results": {"notes": ["Every transition is moved up by 1.09 eV, which makes the least direct gap 4.93 eV, as in HSE06. That is also its band gap.", "The transition across r²SCAN's least direct gap, at Γ, is allowed: its Kane energy 2|p|²/m is 3.36 eV, as a mean over polarisations. That is summed over the 2 transitions within about 0.03 eV of the lowest. Another strong transition lies only 0.12 eV higher, and isn't counted.", "The polarisations' onsets lie close together: their spread, from where one reaches 1 per μm to where all do, is 0.08 eV.", "Up to 12 eV, the mean ε₂, smoothed, has a peak of 3.0 at 9.5 eV.", "The onsets share the error of HSE06's gap. In our tests on crystals other than halides to which it gave 4 to 6 eV, HSE06 missed 14 measured band gaps by 0.4 eV on average, nearly always too narrow, and 28 edges of absorption by as much, either way."]}, "run_times": {"this_property": ["HSE06 single point (56 atoms, 8 k-points): 32 s on 32 vCPUs (AMD EPYC).", "r²SCAN single point with independent-particle optics, 2 runs (56 atoms, 24 k-points): 59 s (1 k-point for the optics, 137 empty bands) and 27 min (210 empty bands) on 16 vCPUs (AMD EPYC).", "Together these used 7.6 vCPU-hours."]}}